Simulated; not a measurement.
{"subject": "Diffusion of one Ir adatom on monolayer h-BN", "series": ["Adatoms on monolayer h-BN, in which the adatom changes", "Ir adatoms on free-standing monolayers, in which the monolayer changes"], "substrate": "The cell has B₂₅N₂₅ and one adatom, in 12.50 × 12.50 Å at 60°, and is 15.5 Å high. The sheet is free-standing, with no atom held, and its unstrained r²SCAN+rVV10 lattice constant is 2.499 Å. The clean slab was relaxed in each semilocal method, also from one random shake, which found nothing lower by over 0.02 eV.", "method": {"r²SCAN+rVV10": "Plane-wave PAW in the DFT code, with a cutoff of 570 eV (the middle of a smooth one), 2 × 2 k-points centred on Γ, Gaussian smearing of 0.01 eV extrapolated to zero, and a dipole correction. Spin is collinear, with a free moment. Each site and saddle is converged to 0.03 eV/Å on DFT's own forces, and each saddle's DFT curvature along its path is negative or nearly zero, unless a doubt says otherwise. Forces had an SCF tolerance of 1e-6 eV an atom, which is looser than the default. Each energy had the default, and the program's search for lower electronic states.", "rev-vdW-DF2": "Converged in the same way at its own lattice constant (+0.4%), with a cutoff of 510 eV. r²SCAN+rVV10's points didn't give its barriers, so it had a search of its own, from those paths.", "PBEsol": "Converged in the same way at its own lattice constant (+0.2%), with a cutoff of 510 eV. r²SCAN+rVV10's points didn't give its barriers, so it had a search of its own, from those paths.", "HSE06+D3(BJ)": "Single points on r²SCAN+rVV10's structures, at 510 eV, with the search for lower electronic states. D3 has its published weights, under which its coefficients can jump along a path, so the barriers are HSE06's without it. Only each route's highest saddle was repeated.", "search": "The learned potential PET-MAD-S v1.6.0 and then PET-OMat-S v1.0.0, corrected to this case's 119 r²SCAN+rVV10 points, proposed the structures. From 6 unlike places it found 3 sites and traced 3 paths between sites. Exchange with the surface's atoms isn't covered. Every energy here is DFT's, but which sites a saddle joins, and the stability of each point in other directions, rest on that corrected potential.", "left_out": "The energies have no zero-point or thermal part, and no spin–orbit coupling. The cell is neutral, and the surface has no defects but those named."}, "known_errors": ["Against 87 measured barriers on flat faces, mostly of metals, r²SCAN+rVV10's median error is 26% (0.08 eV), more often too high than too low, which misses our mark of 20%. Between cases that share an adatom or a substrate and differ by over 0.1 eV, it has the right order in 169 of 186 pairs, with a mean error of 47% of the mean difference. The measurements have errors too, and those of different laboratories sometimes differ severalfold. Only 9 of them aren't on metals (Ge(001), Si(001), TiO2(110), graphene), and there the median error is 31% (0.09 eV), or 26% in PBEsol.", "Against 26 measured adsorption energies of metal atoms, nearly all on metals, r²SCAN+rVV10's median error is 26% (0.53 eV; always guessing the measured median gives 15%), and it binds too strongly in 21. That misses our mark of 10%.", "A harder search from other starts, begun on another potential, was made for 10 random cases of this sort. It changed 1 of 8 barriers by over 0.03 eV (+0.03 eV), and 1 more had a value in only one of the searches. Rearranged structures are only met by chance, and it met one over 0.1 eV below the usual search's lowest in none of those cases. In one its lowest site was 0.4 eV (15%) higher.", "In 5 random cases on sheets, a wider cell changed barriers by a mean of 0.01 eV (2% of their mean size) and at most 0.02 eV, and adsorption energies by a mean of 0.03 eV (1% of their mean size) and at most 0.08 eV. In 1 case the larger cell gave no barrier."], "meanings": "An adsorption energy is from the clean slab and the free atom, and is negative where the atom binds. A barrier for hopping is the highest saddle on the lowest route that was found from the adatom's lowest site to a copy of it, less that site's energy. A structure counts as rearranged, and not as a site, if an atom of the slab has left its place, or if the adatom lies over 2 Å below where it would touch the slab from above (by covalent radii).", "doubts": ["Some of these results are doubtful; see the notes after them."], "energies_eV": {"barrier for hopping, in the easiest direction": {"r²SCAN+rVV10": 0.171, "rev-vdW-DF2": 0.412, "HSE06": 0.083}, "adsorption energy": {"r²SCAN+rVV10": -1.061, "rev-vdW-DF2": -1.318, "PBEsol": -1.632, "HSE06+D3(BJ)": -0.78}}, "not_found": ["PBEsol has no barrier for hopping in the easiest direction, as it didn't converge on a saddle at the top of the path."], "agreement_between_methods": ["The barrier for hopping spans 0.329 eV among these 3 methods, or 148% of their mean size.", "The adsorption energy spans 0.852 eV among these 4 methods, or 71% of their mean size.", "They agree on the sign of each energy that more than one of them gives."], "rates_per_second": {"about": "At 25, 100, 250 and 400 °C, for crossing one copy of that saddle from the site that its barrier counts from, by transition-state theory with no tunnelling or recrossing. Every method takes r²SCAN+rVV10's prefactors, which treat the adatom alone, on a held slab, as a quantum harmonic oscillator. The prefactors haven't been checked against measurements, and an error of 0.1 eV in a barrier changes a rate 49-fold at 25 °C and 5.6-fold at 400 °C.", "hopping, in the easiest direction": {"prefactor": "2.9e12, 2.9e12, 2.9e12, 2.9e12 (from vibrations of 1.4, 1.4 and 2.9 THz at the site, and 0.7 and 2.9 THz across the saddle)", "note": "The barrier is under 3 kT from 100 °C in HSE06, and from 400 °C in r²SCAN+rVV10. The motion is then no longer by separate hops, and the rate is only a scale.", "r²SCAN+rVV10": "3.7e9, 1.4e10, 6.5e10, 1.5e11", "rev-vdW-DF2": "3.2e5, 7.9e6, 3.1e8, 2.4e9", "HSE06": "1.2e11, 2.2e11, 4.6e11, 6.9e11", "fastest_over_slowest": "3.6e5, 2.8e4, 1.5e3, 2.9e2"}}, "routes_in_r²SCAN+rVV10": {"barrier for hopping, in the easiest direction": "Routes of this height span the whole plane. On the corrected potential one of them has 2 moves, of 1.5 and 1.4 Å, and advances by (1.2, -2.2) Å."}, "sites_and_saddles_in_r²SCAN+rVV10": {"lowest site": {"place": "a hexagon's centre", "nearest_neighbours_A": "2 B at 2.41, 1 B at 2.42, 3 N at 2.46", "height_over_the_clean_slab's_outermost_atom_A": 1.91, "most_displaced_atom_of_the_slab": "N, by 0.08 Å", "adatom's_Bader_charge_e": -0.05, "adatom's_Hirshfeld_moment_muB": 2.6, "cell's_moment_muB": 3.0, "highest_filled_and_lowest_empty_level_at_the_sampled_k_points_from_the_vacuum_eV": {"r²SCAN+rVV10": [-5.12, -3.31], "HSE06+D3(BJ)": [-5.1, -2.72]}, "atoms_around_the_adatom_A": "Ir 0.00 0.00 0.00; B -1.26 0.72 -1.92; B 1.27 0.72 -1.92; B 0.00 -1.47 -1.92; N 0.00 1.44 -1.99; N -1.26 -0.74 -1.99; N 1.26 -0.74 -1.99; B 0.00 2.89 -1.93; N -2.51 1.44 -1.93; N 2.51 1.44 -1.94; B -2.51 -1.46 -1.92; B 2.51 -1.46 -1.92; N 0.00 -2.91 -1.93"}, "saddle of the hop": {"energy_over_the_lowest_site_eV": 0.171, "place": "0.2 Å from the site above B", "nearest_neighbours_A": "1 B at 2.17", "height_over_the_clean_slab's_outermost_atom_A": 2.22, "most_displaced_atom_of_the_slab": "B, by 0.06 Å", "adatom's_Bader_charge_e": -0.05, "adatom's_Hirshfeld_moment_muB": 2.67, "cell's_moment_muB": 3.0, "highest_filled_and_lowest_empty_level_at_the_sampled_k_points_from_the_vacuum_eV": {"r²SCAN+rVV10": [-5.23, -3.67], "HSE06+D3(BJ)": [-5.35, -3.27]}, "adatom's_rough_share_of_the_motion_along_the_path": 0.92, "atoms_around_the_adatom_A": "Ir 0.00 0.00 0.00; B 0.00 -0.23 -2.16; N 1.26 0.51 -2.22; N -1.26 0.51 -2.22; N 0.00 -1.68 -2.23; B 1.25 1.96 -2.22; B -1.25 1.96 -2.22; B 2.51 -0.22 -2.21; B -2.51 -0.22 -2.21; N 0.00 2.67 -2.24; B 1.25 -2.39 -2.23; B -1.26 -2.39 -2.23; N 2.50 -1.67 -2.23; N -2.50 -1.67 -2.23"}, "other site 1": {"energy_over_the_lowest_site_eV": 0.034, "place": "the site above N", "nearest_neighbours_A": "1 N at 2.03, 1 B at 2.44, 1 B at 2.49, 1 B at 2.54", "height_over_the_clean_slab's_outermost_atom_A": 2.14, "most_displaced_atom_of_the_slab": "B, by 0.17 Å", "adatom's_Bader_charge_e": -0.05, "adatom's_Hirshfeld_moment_muB": 0.98, "cell's_moment_muB": 1.0, "highest_filled_and_lowest_empty_level_at_the_sampled_k_points_from_the_vacuum_eV": {"r²SCAN+rVV10": [-4.86, -3.74]}, "atoms_around_the_adatom_A": "Ir 0.00 0.00 0.00; N -0.03 -0.04 -2.03; B -0.02 1.43 -1.97; B 1.26 -0.77 -2.01; B -1.30 -0.78 -2.04; N 1.24 2.13 -2.09; N -1.28 2.13 -2.08; N 2.49 -0.04 -2.12; N 1.23 -2.21 -2.10; N -2.53 -0.04 -2.14; N -1.28 -2.21 -2.13; B 2.48 1.41 -2.13; B -2.53 1.41 -2.13; B -0.02 -2.93 -2.13"}}, "in_the_other_searches": {"rev-vdW-DF2": {"lowest site": {"place": "the site above N", "nearest_neighbours_A": "1 N at 2.03, 1 B at 2.43, 2 B at 2.51", "size_of_the_adatom's_moment_muB": 0.96}, "saddle of the easiest hop": {"place": "0.5 Å from a hexagon's centre", "nearest_neighbours_A": "1 B at 2.12, 2 N at 2.24", "size_of_the_adatom's_moment_muB": 0.87}}, "PBEsol": {"lowest site": {"place": "the site above N", "nearest_neighbours_A": "1 N at 2.01, 1 B at 2.37, 2 B at 2.41", "size_of_the_adatom's_moment_muB": 0.94}}}, "clean_surface": {"band_edges_on_a_Γ_centred_3x3_mesh_from_the_vacuum_eV": {"r²SCAN+rVV10": [-6.04, -0.84], "HSE06+D3(BJ)": [-6.57, -0.9]}, "the_same_at_the_k_points_of_the_adatom's_runs,_which_can_miss_the_edges": {"r²SCAN+rVV10": [-6.23, -0.84], "HSE06+D3(BJ)": [-6.77, -0.9]}}, "free_atom": {"moment_muB": {"r²SCAN+rVV10": 3.0, "rev-vdW-DF2": 3.0, "PBEsol": 3.0, "HSE06+D3(BJ)": 3.0}}, "notes_on_the_results": {"doubts": ["The search in r²SCAN+rVV10 ended with a site or path that DFT hadn't converged and that might change a barrier.", "The methods give the adatom unlike spins at its lowest site, with 2.6 μB in r²SCAN+rVV10, 1.0 μB in rev-vdW-DF2, 0.9 μB in PBEsol and 2.6 μB in HSE06+D3(BJ)."]}, "run_times": ["r²SCAN+rVV10 scan of a sheet's lattice constant in the DFT code (2 atoms): 7 s on 8 vCPUs (AMD EPYC).", "r²SCAN+rVV10 relaxation of a clean slab (50 atoms): 38 s on 16 vCPUs (AMD EPYC).", "search for sites and paths on the learned potential PET-MAD-S v1.6.0 (51 atoms): 62 s on 8 vCPUs (AMD EPYC).", "r²SCAN+rVV10 single points that steer the search in the DFT code, 4 runs (51 atoms): 74 to 440 s each on 16 vCPUs (AMD EPYC 9755, Intel Xeon).", "search for sites and paths on the learned potential PET-OMat-S v1.0.0, corrected to the DFT points so far, 20 runs (51 atoms): 97 to 443 s each on 8 vCPUs (AMD EPYC, Intel Xeon).", "r²SCAN+rVV10 points that settle a minimum, and its search for lower states, in the DFT code, 5 runs (51 atoms): 117 to 522 s each on 16 vCPUs (AMD EPYC, Intel Xeon).", "r²SCAN+rVV10 points that settle a saddle, and its search for lower states, in the DFT code, 12 runs (51 atoms): 164 to 2,967 s each on 16 vCPUs (AMD EPYC, Intel Xeon).", "r²SCAN+rVV10 single point of a clean slab, with the search for lower states, in the DFT code (50 atoms): 29 s on 16 vCPUs (AMD EPYC).", "r²SCAN+rVV10 states of a free atom in the DFT code (1 atoms): 242 s on 8 vCPUs (AMD EPYC).", "r²SCAN+rVV10 single point of a clean slab, for its band edges, in the DFT code (50 atoms): 6 s on one H200.", "r²SCAN+rVV10 single points for the adatom's vibrations in the DFT code, 2 runs (51 atoms): 181 to 298 s each on 16 vCPUs (Intel Xeon).", "rev-vdW-DF2 scan of a sheet's lattice constant in the DFT code (2 atoms): 8 s on 8 vCPUs (AMD EPYC).", "rev-vdW-DF2 relaxation of a clean slab, 2 runs (50 atoms): 7 to 60 s each on 16 vCPUs (AMD EPYC).", "rev-vdW-DF2 single point of a clean slab, with the search for lower states, in the DFT code (50 atoms): 23 s on 16 vCPUs (AMD EPYC).", "rev-vdW-DF2 states of a free atom in the DFT code (1 atoms): 81 s on 8 vCPUs (AMD EPYC).", "rev-vdW-DF2 points that settle a saddle, and its search for lower states, in the DFT code, 4 runs (51 atoms): 100 to 609 s each on 16 vCPUs (AMD EPYC, Intel Xeon).", "rev-vdW-DF2 points that settle a minimum, and its search for lower states, in the DFT code, 3 runs (51 atoms): 252 to 924 s each on 16 vCPUs (AMD EPYC, Intel Xeon).", "PBEsol scan of a sheet's lattice constant in the DFT code (2 atoms): 7 s on 8 vCPUs (AMD EPYC).", "PBEsol relaxation of a clean slab, 2 runs (50 atoms): 7 to 28 s each on 16 vCPUs (AMD EPYC).", "PBEsol single point of a clean slab, with the search for lower states, in the DFT code (50 atoms): 20 s on 16 vCPUs (AMD EPYC).", "PBEsol states of a free atom in the DFT code (1 atoms): 33 s on 8 vCPUs (AMD EPYC).", "PBEsol points that settle a saddle, and its search for lower states, in the DFT code, 6 runs (51 atoms): 113 to 1,132 s each on 16 vCPUs (AMD EPYC, Intel Xeon).", "PBEsol points that settle a minimum, and its search for lower states, in the DFT code, 3 runs (51 atoms): 275 to 578 s each on 16 vCPUs (AMD EPYC, Intel Xeon).", "PBEsol single points that steer the search in the DFT code (51 atoms): 39 s on 16 vCPUs (Intel Xeon).", "HSE06+D3(BJ) single point of a clean slab, with the search for lower states, in the DFT code (50 atoms): 27 s on one H200.", "HSE06+D3(BJ) states of a free atom in the DFT code (1 atoms): 86 s on 8 vCPUs (AMD EPYC).", "HSE06+D3(BJ) single point of a clean slab, for its band edges, in the DFT code (50 atoms): 14 s on one H200.", "HSE06+D3(BJ) single points, with the search for lower states, in the DFT code (51 atoms): 46 s on one H100."]}